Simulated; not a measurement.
{"formula": "In6Ga2Bi", "space_group": "C2/m", "property": "Bader charges", "method": {"name": "r²SCAN, with Bader's analysis of the density", "program": "our DFT code", "known_error": "In our tests on over 100 crystals, our DFT code's and VASP's mean charges of an element differed by 0.01 e in the median, and by about 0.3 e at most, in perchlorates, where our DFT code's match a calculation with all the electrons."}, "notes": ["Sites are numbered by element in the order of the structure's list, and are given only where an element's atoms differ by 0.05 e or more.", "A Bader charge is not an oxidation state: in a salt it's usually smaller, and in an alloy it also counts how the atoms share the space.", "Our own script averages the atoms' charges, and gives any maximum of the density on a bond between two like atoms of a non-metal or metalloid to those atoms.", "Electrons between the atoms, as in an electride, count as an atom's unless the density has a maximum there.", "The values leave out spin–orbit coupling."], "structure": {"cell": {"a": 11.251, "b": 4.35, "c": 10.164, "beta": 110.48}, "sites": [["In", "4i", 0.1384, 0, 0.5217], ["In", "4i", 0.2478, 0, 0.884], ["In", "4i", 0.5046, 0, 0.2674], ["Ga", "4i", 0.2338, 0, 0.2937], ["Bi", "2a", 0, 0, 0]], "relaxed_in": "r²SCAN", "starting_structure": "a calculated one from the Alexandria database"}, "values": {"mean_charges_e": {"In": 0.13, "Ga": -0.29, "Bi": -0.2}, "charges_of_unlike_sites_e": {"In1": 0.09, "In2": 0.12, "In3": 0.18}, "mean_basin_volumes_Å3": {"In": 26.2, "Ga": 21.6, "Bi": 32.6}}, "ground_state": {"method": "r²SCAN", "program": "our DFT code", "energy_above_hull_meV_per_atom": 95, "magnetic_order": "none"}, "run_times": {"this_property": ["Our DFT code, r²SCAN single point with Bader charges (9 atoms, 400 k-points): 16 s on 16 vCPUs (AMD EPYC)."]}}